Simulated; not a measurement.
{"formula": "Ag2V2O7", "space_group": "C2/m", "property": "magnetic ordering temperature, exchange couplings and magnons", "method": {"name": "r²SCAN linear response, with a classical Monte Carlo", "program": "The DFT code and UppASD 6.0.2", "known_error": "Our tests had too few crystals with such spins to give its error."}, "notes": ["The spins are turned slightly, with all the electrons free to relax, and the energy is mapped on E = −Σ J e·e over pairs of unit vectors, so a positive J favours parallel spins.", "The magnons are from linear spin-wave theory without anisotropy.", "The response is on a k-mesh of 175 points, with 122 empty bands and a smearing of 0.05 eV.", "The Curie–Weiss temperature is much rougher than an ordering temperature, and can have the wrong sign where couplings compete.", "A coupling's neighbours are the number of such pairs that an atom of its first site has, on average.", "With the same couplings, quantum spins S would have mean-field and Curie–Weiss temperatures (S + 1)/S times as large as these classical ones.", "The remaining notes are on the crystal's structure and ground state.", "r²SCAN can choose the wrong magnetic order, or give one to a crystal that really has none."], "caution": "Some of these results are doubtful; see the notes after them.", "values": {"neel_temperature_K": 97, "mean_field_temperature_K": 234, "curie_weiss_temperature_K": -224, "model_keeps_the_order": true, "magnon_bandwidth_meV": 188, "fastest_magnon_speed_km_per_s": 100, "slowest_magnon_speed_km_per_s": 18, "mean_spins_with_what_they_induce_μB": {"Ag": 0.59}, "chief_couplings": [{"pair": "Ag–Ag", "distance_Å": 3.38, "neighbours": 1, "spins": "opposed", "J_meV": -37.3}, {"pair": "Ag–Ag", "distance_Å": 4.03, "neighbours": 2, "spins": "opposed", "J_meV": 0.0}, {"pair": "Ag–Ag", "distance_Å": 4.99, "neighbours": 2, "spins": "parallel", "J_meV": -0.48}, {"pair": "Ag–Ag", "distance_Å": 5.29, "neighbours": 2, "spins": "opposed", "J_meV": -7.4}, {"pair": "Ag–Ag", "distance_Å": 5.48, "neighbours": 1, "spins": "opposed", "J_meV": -4.9}, {"pair": "Ag–Ag", "distance_Å": 7.41, "neighbours": 2, "spins": "opposed", "J_meV": -0.6}]}, "structure": {"cell": {"a": 7.785, "b": 8.852, "c": 4.986, "beta": 109.81}, "sites": [["Ag", "4g", 0, 0.3094, 0], ["V", "4i", 0.2008, 0, 0.4148], ["O", "2c", 0, 0, 0.5], ["O", "4i", 0.3827, 0, 0.7373], ["O", "8j", 0.2046, 0.1556, 0.2255]], "relaxed_in": "r²SCAN", "starting_structure": "a calculated one from the Alexandria database"}, "ground_state": {"method": "r²SCAN", "program": "dft", "energy_above_hull_meV_per_atom": 59, "magnetic_order": "antiferromagnetic"}, "notes_on_the_results": {"notes": ["With all its spins parallel, the crystal lies 29 meV per spin above this order in r²SCAN, which is far less than in the model. So its spins don't follow the model, and none of these values can be relied on.", "In this calculation it is an insulator. Divalent silver is like divalent copper, for which KCuF₃ came out over four times too warm, and it has hardly been tested here.", "All of one atom's couplings add up to: Ag +60.5 meV. In such a sum each counts as positive where it favours this order. The model fades them out between 7 and 14 Å, and each sum is of the faded ones, though the chief couplings are given whole. In the model, parallel spins lie 59 meV per spin above this order, with the structure held.", "In the model this order is stable against every small turn, so no spiral, canting or other order lies lower.", "The remaining notes are on the crystal's structure and ground state.", "Another structure of this formula, one built by analogy with a form of Cu₂V₂O₇, in space group C2/c, lies 6 meV per atom below the crystal.", "Without a U, the gap in r²SCAN of a compound with moments on an open d shell can be several times too narrow."]}, "run_times": {"this_property": ["r²SCAN single point (11 atoms, 96 k-points, spin-polarised, light settings): 18 s on 4 vCPUs (AMD EPYC).", "r²SCAN single point with exchange couplings (11 atoms, 175 k-points, spin-polarised): 3.9 min on 16 vCPUs (AMD EPYC).", "UppASD, classical Heisenberg Monte Carlo temperature scan with the model's ground state and spin waves (2 spins and 137 couplings per cell, supercells of some thousands of spins): 28 s on 16 vCPUs (AMD EPYC).", "Together these used 70 vCPU-minutes."]}}